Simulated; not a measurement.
{"formula": "NiPt5Al2", "space_group": "Pbam", "property": "relaxed structure and formation energy", "method": {"name": "r²SCAN", "program": "our DFT code", "known_error": "On magnetic metals in our tests, it missed measured formation enthalpies by 0.08 eV per atom and volumes by 2% on average. Its competing phases and elements may have used any of our builds. Put on one zero, their energies agreed within 0.13 meV per atom in nine of ten, but about one magnetic run in fifty ended in another state."}, "notes": ["A learned potential took the relaxation's first steps, and DFT finished it. No distortion of lower symmetry was looked for, except any that an order of spins or orbitals brings, so the crystal may be unstable against one.", "The values with spin–orbit coupling rest on a further run, with no atom moved and the spins started along c. All the others leave it out. In our tests on six compounds, our DFT code and VASP differed by 0.01 eV per atom on average in the coupling's effect on the formation energy.", "The hull is built from a list of measured and predicted phases of these elements, in the same method. Most of those were relaxed by a learned potential and then loosely by DFT, which in a few left the potential's cell as it was.", "In our tests the cohesive energies of 22 transition metals missed by 0.4 eV per atom on average, and a compound carries its elements' errors in proportion.", "The states at the Fermi level are averaged over about 0.1 eV.", "A label such as Pt1 counts that element's sites, in the structure's order.", "The formation energy is relative to ferromagnetic fcc Ni, fcc Pt and fcc Al.", "Our list of phases has no other structure of this formula, so none was compared.", "r²SCAN can give a metal moments that are too large, or that the real one lacks, and can choose the wrong order."], "values": {"formation_energy_eV_per_atom": -0.715, "energy_above_hull_meV_per_atom": 9, "cohesive_energy_eV_per_atom": 5.74, "band_gap_eV": 0.0, "states_at_fermi_level_per_eV_per_atom": 0.45, "unenhanced_sommerfeld_coefficient_mJ_per_K2_per_mol_of_atoms": 1.06, "density_g_per_cm3": 15.93, "volume_Å3_per_atom": 14.18, "magnetic_order": "ferromagnetic", "kind_of_order_is_decided_in_this_method": true, "net_moment_μB_per_formula_unit": 1.34, "formation_energy_with_spin_orbit_eV_per_atom": -0.69, "band_gap_with_spin_orbit_eV": 0.0, "states_at_fermi_level_with_spin_orbit_per_eV_per_atom": 0.48, "dimensions_of_bonding": 3, "is_polar": false, "nearest_neighbours_Å": {"Ni–Pt": 2.6, "Pt–Al": 2.61}, "neighbours": {"Ni": "8 Pt (2 at 2.60, 4 at 2.61 and 2 at 2.71 Å) and 4 Al at 2.80 Å [cuboctahedron]", "Pt1": "4 Al at 2.68 Å, 2 Ni at 2.71 Å and 6 Pt (4 at 2.74 and 2 at 2.81 Å) [cuboctahedron]", "Pt2": "1 Ni at 2.60 Å, 4 Al (2 at 2.61 and 2 at 2.81 Å) and 7 Pt at 2.71 to 2.81 Å [cuboctahedron]", "Pt3": "2 Ni at 2.61 Å, 4 Al at 2.63 to 2.77 Å and 6 Pt (2 at 2.74, 2 at 2.77 and 2 at 2.80 Å) [cuboctahedron]", "Al": "10 Pt at 2.61 to 2.81 Å and 2 Ni at 2.80 Å [cuboctahedron]"}, "shortest_distances_of_other_pairs_Å": {"Al–Al": 3.69, "Ni–Ni": 3.89}, "lowest_mixture_of_other_formulas": [{"formula": "Pt3Al", "space_group": "P4/mbm", "share_of_atoms": 0.5, "formation_energy_eV_per_atom": -0.736, "structure_is_from": "the Materials Project"}, {"formula": "Pt2NiAl", "space_group": "P4/mmm", "share_of_atoms": 0.5, "formation_energy_eV_per_atom": -0.711, "structure_is_from": "Alexandria"}], "energy_above_that_mixture_meV_per_atom": 9}, "structure": {"cell": {"a": 5.412, "b": 10.781, "c": 3.888}, "sites": [["Ni", "2a", 0, 0, 0], ["Pt", "2c", 0, 0.5, 0], ["Pt", "4g", 0.0405, 0.2399, 0], ["Pt", "4h", 0.2254, 0.8848, 0.5], ["Al", "4h", 0.2269, 0.6275, 0.5]], "relaxed_in": "r²SCAN", "before_relaxation": {"source": "a calculated one from the Alexandria database", "space_group": "Pbam", "cell": {"a": 5.453, "b": 10.86, "c": 3.923}, "sites": [["Ni", "2a", 0, 0, 0], ["Pt", "2c", 0, 0.5, 0], ["Pt", "4g", 0.0366, 0.2415, 0], ["Pt", "4h", 0.2262, 0.8841, 0.5], ["Al", "4h", 0.2318, 0.6264, 0.5]]}}, "notes_on_the_results": {"notes": ["The relaxed crystal is itself among the listed phases, one from Alexandria."]}, "run_times": {"relaxation_and_ground_state": ["The learned potential PET-OMat, first guess at the structure, which DFT may not use (16 atoms): 8 s on 4 vCPUs (Intel Xeon).", "Our DFT code, r²SCAN single point, 2 runs (16 atoms): 16 s (140 k-points, light settings) and 31 s (48 k-points, spin-polarised) on 4 vCPUs (AMD EPYC).", "Our DFT code, r²SCAN single point, 15 runs (spin-polarised): from 12 s (16 atoms, 140 k-points, light settings) to 82 s (32 atoms, 220 k-points) on 16 vCPUs (AMD EPYC), summing to 7.9 min.", "Our DFT code, r²SCAN relaxation, 2 runs (spin-polarised): 27 s (16 atoms, 180 k-points, 5 steps) and 2.1 min (32 atoms, 220 k-points, 4 steps) on 16 vCPUs (AMD EPYC).", "Our DFT code, r²SCAN single point with band energies (16 atoms, 440 k-points, bands at 195 k-points, spin-polarised): 57 s on 16 vCPUs (AMD EPYC).", "Our DFT code, r²SCAN single point with density of states (16 atoms, 108 k-points, 864-point k-mesh for the density of states, spin-polarised): 35 s on 16 vCPUs (AMD EPYC).", "Our DFT code, r²SCAN+SOC single point with density of states (16 atoms, 108 k-points, 864-point k-mesh for the density of states): 2.1 min on 16 vCPUs (AMD EPYC).", "Together these used 3.8 vCPU-hours."]}}